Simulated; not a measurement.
{"formula": "Ba4La2Cu6O13", "space_group": "Fmmm", "property": "pair of antisites", "of": {"defect": "Ba and La on each other's sites", "charge": 0}, "method": {"name": "r²SCAN supercell, relaxed in a fixed cell", "program": "dft", "known_error": "It wasn't checked against measurement; in our tests larger cells changed it by up to 0.52 eV, and may change it by more where the two atoms aren't neighbours or leave their sites."}, "notes": ["Two nearby atoms of unlike elements, from among Ba, Cu and La, were exchanged in an antiferromagnetic supercell of 100 atoms that repeats every 11.1 Å, and all atoms were relaxed in the fixed cell.", "Only the neutral defect was calculated, though in a crystal with a gap a charged one may cost less.", "An element's sites are numbered in the order in which the structure lists them.", "The remaining notes are on the crystal's structure and ground state.", "r²SCAN binds monovalent Cu in oxides too weakly against divalent Cu and the metal, by about 0.1 eV for each Cu atom in our test against measurement. So it makes Cu₂O unstable against CuO and Cu, though the real one is stable.", "r²SCAN can choose the wrong magnetic order, or give one to a crystal that really has none."], "caution": "The crystal's structure or ground state is in some doubt; see the notes after the results.", "structure": {"cell": {"a": 7.784, "b": 7.907, "c": 23.762}, "sites": [["Ba", "16n", 0.2431, 0, 0.0936], ["La", "8d", 0.25, 0, 0.25], ["Cu", "8h", 0, 0.2375, 0], ["Cu", "16m", 0, 0.2484, 0.3249], ["O", "4a", 0, 0, 0], ["O", "8i", 0, 0, 0.182], ["O", "8i", 0, 0, 0.3156], ["O", "16j", 0.25, 0.25, 0.1834], ["O", "16m", 0, 0.229, 0.4248]], "relaxed_in": "r²SCAN", "starting_structure": "a calculated one from the Materials Project"}, "values": {"energy_to_exchange_two_nearby_atoms_eV": 0.97}, "ground_state": {"method": "r²SCAN", "program": "dft", "energy_above_hull_meV_per_atom": 2, "magnetic_order": "antiferromagnetic"}, "notes_on_the_results": {"notes": ["The cheapest pair is Ba–La (3.72 Å), whose exchange takes 0.97 eV.", "The mean distance to the atoms that were nearest to each site goes from 2.86 to 2.66 Å with La on Ba's site (9 O, which end at 2.48 to 2.86 Å) and from 2.52 to 2.67 Å with Ba on La's site (8 O).", "The crystal's gap in r²SCAN is 0.35 eV, and the swap leaves no level deep in it, and no free electrons or holes.", "A learned potential (PET-OMat) gave DFT its first guesses, and found no other low minimum by pushing the atoms around this pair, leaving aside any in which it goes back. Also relaxed: Ba–Cu2 (3.36 Å), 2.12 eV higher. Further pairs were relaxed only with that potential, which puts Ba–Cu2 (3.41 Å), Cu2–La (3.30 Å), Cu2–La (3.29 Å) and 4 more higher, though it can misrank them.", "The remaining notes are on the crystal's structure and ground state.", "Without a U, the gap in r²SCAN of a compound with moments on an open d shell can be several times too narrow."]}, "run_times": {"this_property": ["The learned potential PET-OMat, relaxations of a supercell with an antisite pair (100 atoms, 9 defect positions): 96 s on 16 vCPUs (AMD EPYC).", "r²SCAN relaxation in a fixed cell, 3 runs (100 atoms, 8 k-points, spin-polarised): from 2.6 min (5 steps) to 9.1 min (18 steps) on 16 vCPUs (AMD EPYC), summing to 15 min.", "r²SCAN single point, 6 runs (spin-polarised): from 1.8 min (25 atoms, 144 k-points) to 7.5 min (100 atoms, 36 k-points) on 16 vCPUs (AMD EPYC), summing to 18 min.", "r²SCAN single point (25 atoms, 32 k-points, spin-polarised): 87 s on 4 vCPUs (AMD EPYC).", "Together these used 9.3 vCPU-hours.", "Its runs, timed or not, include those on the perfect crystal."]}}